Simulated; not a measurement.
{"formula": "C12H13BN8", "space_group": "P2_1", "property": "band gap under pressure", "method": {"name": "r²SCAN+rVV10, from cells of slightly less and more volume with the shape and atoms relaxed, at 0 K", "program": "dft", "known_error": "In our tests of r²SCAN on nine mostly stiff crystals without moments, the gap's dE/d ln V was on average 1.0 eV from the measured one and its dE/dP 7 meV per GPa, though a soft crystal's error per GPa can be many times that."}, "notes": ["Its molecules, chains or layers are only weakly bound to one another, so the modulus, and any slope per GPa, is rough.", "The remaining notes are on the crystal's structure and ground state.", "In a crystal of molecules, the gap in r²SCAN+rVV10 was typically 35 to 45% narrower than by G₀W₀ in our tests."], "caution": "Some of these results are doubtful; see the notes after them.", "structure": {"cell": {"a": 6.997, "b": 9.891, "c": 9.122, "beta": 93.89}, "sites": [["C", "2a", -0.001, 0, 0.2165], ["C", "2a", 0.0265, 0.0257, 0.6062], ["C", "2a", 0.0769, 0.2923, 0.8154], ["C", "2a", 0.0691, 0.4382, 0.191], ["C", "2a", 0.1251, 0.9092, 0.6402], ["C", "2a", 0.1579, 0.9256, 0.2604], ["C", "2a", 0.3445, 0.6857, 0.0028], ["C", "2a", 0.3688, 0.6279, 0.542], ["C", "2a", 0.387, 0.2606, 0.4475], ["C", "2a", 0.4111, 0.0459, 0.9837], ["C", "2a", 0.4697, 0.2681, 0.5874], ["C", "2a", 0.4883, 0.0471, 0.851], ["H", "2a", -0.0176, 0.1089, 0.2174], ["H", "2a", 0.0387, 0.0974, 0.5185], ["H", "2a", 0.1543, 0.2001, 0.8415], ["H", "2a", 0.1466, 0.4266, 0.0933], ["H", "2a", 0.2359, 0.8627, 0.5807], ["H", "2a", 0.2354, 0.7538, 0.9563], ["H", "2a", 0.2618, 0.5564, 0.5718], ["H", "2a", 0.2966, 0.957, 0.3067], ["H", "2a", 0.2599, 0.3106, 0.401], ["H", "2a", 0.2895, -0.0071, 0.0215], ["H", "2a", 0.4272, 0.3231, 0.6821], ["H", "2a", 0.4464, -0.0054, 0.7507], ["H", "2a", 0.5003, 0.6511, 0.8136], ["B", "2a", 0.2324, 0.6647, 0.2695], ["N", "2a", 0.0656, 0.8553, 0.7683], ["N", "2a", 0.1002, 0.5435, 0.2862], ["N", "2a", 0.1092, 0.7915, 0.2399], ["N", "2a", 0.1487, 0.4152, 0.8306], ["N", "2a", 0.3594, 0.6361, 0.1395], ["N", "2a", 0.373, 0.6834, 0.4064], ["N", "2a", 0.483, 0.6338, 0.9274], ["N", "2a", 0.4898, 0.1724, 0.367]], "relaxed_in": "r²SCAN+rVV10", "starting_structure": "a measured one from the Crystallography Open Database"}, "values": {"gap_slope_with_pressure_meV_per_GPa": -9.0, "gap_slope_with_log_volume_eV": 0.13, "least_direct_gap_slope_with_log_volume_eV": -0.29, "hydrostatic_bulk_modulus_GPa": 14.0}, "ground_state": {"method": "r²SCAN+rVV10", "program": "dft", "energy_above_hull_meV_per_atom": 185, "band_gap_eV": 4.27, "magnetic_order": "none"}, "notes_on_the_results": {"notes": ["With 2% less and more volume (steps of 0.02 in ln V), and the shape and atoms relaxed, the pressure changes by +0.30 and −0.26 GPa, which is a bulk modulus of 14.0 GPa. Each 1% of volume changes a by 0.53%, b by 0.29% and c by 0.19%, and the angles too.", "The r²SCAN+rVV10 gap changes by −5 meV when squeezed and by 0 meV when stretched, so dE/d ln V is 0.13 eV and dE/dP is −9.0 meV per GPa. The two sides differ, so that slope is rough.", "The least direct gap changes by +5 meV when squeezed and by −7 meV when stretched, so its dE/d ln V is −0.29 eV and its dE/dP is 21.0 meV per GPa.", "A slope of under 1 eV in the volume is within the method's error, so even its sign is unsure."]}, "run_times": {"this_property": ["r²SCAN+rVV10 relaxation in a fixed cell, 7 runs (68 atoms, 72 k-points): from 46 s (1 step) to 3.3 min (8 steps) on 16 vCPUs, summing to 13 min.", "r²SCAN+rVV10 single point with band energies, 3 runs (68 atoms, 16 k-points): from 34 s (bands at 42 k-points) to 55 s (bands at 60 k-points) on 16 vCPUs (Intel Xeon), summing to 2.3 min.", "Together these used 4.0 vCPU-hours."]}}